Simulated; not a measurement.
{"property": "capture of carriers at a defect's level", "host": "α-quartz SiO₂", "formula": "SiO2", "space_group": "P3_221", "defect": "Hf on a site of Si next to S on a site of O", "symbol": "Hf_Si–S_O", "level": "(+1/0)", "series": ["Capture at the levels of Hf_Si–S_O in α-quartz SiO₂", "Capture at the (+1/0) level of Hf_Si in α-quartz SiO₂, alone and with a neighbouring defect", "Capture at the (+1/0) level of S_O in α-quartz SiO₂, alone and with a neighbouring defect"], "method": "Every value is calculated by DFT, and not measured, in our plane-wave PAW DFT code. Each is under its method's name: the screened hybrid HSE06; DD-r²SCAN, which is r²SCAN with a share of 1/ε∞ = 0.417 of unscreened exact exchange; the middle-range hybrid HISS; or plain r²SCAN, whose gap is too narrow. The cell has 144 sites, on r²SCAN's lattice, with one mean-value k-point and smooth cutoffs centred on 510 eV (HSE06 and HISS) and 540 eV (DD-r²SCAN and r²SCAN). Each charge's start came from a search of many sites, shapes and spins in r²SCAN and HSE06, on an earlier build. HSE06 relaxed those starts. To find two states that a downhill path joins, one charge's structure is then given the other charge and relaxed. Each method relaxed both states at those spins, and followed each along the line through the minima, with closed shells kept unpolarised. Lower electronic states were searched for at both minima's structures, and not at the other points. The points take a looser SCF tolerance than the default, which moved a test's energy by under 0.2 meV. Where the carrier leaves its orbital on the defect, the difference of the two curves is extended as a straight line. Levels have Kumagai and Oba's correction (Phys. Rev. B 89, 195205), and count from that method's own band edges. The ions beyond the cell are added, as a second vibration that a point charge displaces, to the relaxation energies, Huang–Rhys factors, light, barriers and cross-sections. Cross-sections follow Alkauskas, Yan and Van de Walle (Phys. Rev. B 90, 075202), on each method's anharmonic curves. All take HSE06's electron–phonon coupling with the bands within 26 meV of the edge, uncorrected for the cell's charge, and a point charge's Sommerfeld factor at HSE06's harmonic mean mass. That analysis is by our own code. There is no spin–orbit coupling, dispersion term, vibrational entropy or narrowing of the gap by vibrations.", "lab_check": {"result": "This kind missed most of the marks that were set before it was compared with measurements. Only its levels passed. The figures are HSE06's, mostly for Si, Ge and GaN, and no gate oxide or silicon nitride was checked.", "levels": "Passed in HSE06 and DD-r²SCAN, and missed in the other two. 55 of 57 were found, and missed by 0.13 eV on average (10% of the gap), and by up to 0.67. DD-r²SCAN's missed by 0.13, HISS's by 0.18 and r²SCAN's by 0.28. Differences within a host missed by 0.14 eV, which is 90% of their mean size, though those over 0.2 eV had the right sign in 93% of pairs. The only three in oxides (Ga₂O₃ and ZnO) were all about 0.4 eV too shallow (34 to 71% of their depth). HSE06's gaps of GaN and AlN are 8% too narrow, and the other hybrids' 5 to 16% too wide. Oxides' gaps may be further off.", "relaxation_energies": "Missed. 20 were too large by 0.17 eV on average (53% of the measured mean), as an offset and not a factor, and the other hybrids' were larger still. In GaN about 0.07 eV of that comes from how the measured ones are defined. Changes within a host were good to 28%, and those over 0.1 eV had the right sign in 96% of pairs. Ten phonon energies were 37% too low, largely as they leave out the ions beyond the cell.", "light": "Missed. All 16 energies were too low, by 0.45 eV on average (17%; DD-r²SCAN's missed by 12% and HISS's by 11%) and by up to 1.3 in ZnO, though changes over 0.2 eV within a host all had the right sign. Ten widths in GaN were within 11% on average, but their order was unreliable.", "cross_sections": "Missed badly. 30 of 44 got a value. The 16 that release under three times their relaxation energy were off by a median factor of 10, and by up to 10⁵. The other 14 were off by a median factor of about 6,000, and by up to 10¹⁰ or more, nearly all too low, as were all 7 at attractive centres.", "barriers": "Missed. The cross-sections' own had a value for only 11, which missed by 0.02 eV on average, or as much as their size. Of the 16 classical barriers on the curves, 8 were under 0.1 eV, and the rest were 0.12 to 2.3 eV. So a high barrier or a small cross-section here doesn't show that the real capture is slow."}, "known_error": "A random sample, of 69 levels of 25 defects, was repeated in HSE06 in a cell about twice as large, at one k-point. In gaps over 2 eV the levels moved by 0.3% of the gap on average, the relaxation energies by 1.5% of their mean and the barriers by 5% of theirs. In narrower gaps those were 1.3%, 7% and 27%, the last mostly in a few cases. Cross-sections typically moved under twofold, but at worst by over 10⁵ (in Ge). By the later, fuller set of those repeats, about one in nine distances between the minima, and one in seven Huang–Rhys factors, moved by 10% or more. Searching 26 crossings in all coordinates changed their barriers by about 20% of their mean, and lowered 5 by over 0.1 eV. In a small cell, VASP's HSE06 repeated 172 sums of the two relaxation energies to 0.3% of their mean in the wider gaps, and to 0.5% in the narrower. In one more it ended in another electronic state, and was 55% higher. A barrier that rests on an extended curve is rough. Searching 61 defects again, with three times the random moves, found a lower state at 7 of their 183 stable charges (4%).", "definitions": "Q is the mass-weighted distance along the straight line from the higher charge's minimum (x = 0) to the lower's (x = 1). A charge's relaxation energy is its energy at the other's structure above its own minimum. Its phonon energy is from the cell's curvature along Q about that minimum, and its Huang–Rhys factor counts the phonons in its relaxation. A barrier on the curves is the least classical energy at which the two states meet, with the carrier at its band's edge. Tunnelling or a crossing off the line can make a real activation energy far lower, and a repulsive centre's field adds to it. Marcus's is (released − λ)²/4λ, for the mean relaxation energy λ, where the two are within twofold. A capture is inverted if it releases more than the final charge's relaxation energy. Light's energies are vertical ones, between the level and that band's edge. They're given where they lie in the gap and both charges keep the carrier on the defect, and don't show that it glows. A width is at half height, for a Gaussian. It takes one vibration along the line for all those in the cell, and so is narrower than they would give wherever soft and stiff ones both take part. A cross-section is for direct capture by many phonons alone, into one final structure, and is the coefficient over √(3kT/m), with the density-of-states mass. It leaves out capture through excited or hydrogen-like states, other vibrations, Auger capture and light, so a real one can be far larger. The carrier is taken to be in its band, though many oxides trap holes by themselves. A host's atom between the sites, with an empty site beside it, has sometimes just swung aside by about 1 Å, with its bonds whole. A small v is a vacancy.", "notes_with_values_in_HSE06_unless_they_name_another_method": ["Some of these results are doubtful; see the notes after them."], "band_gap_eV": {"HSE06": 7.82, "DD-r²SCAN": 10.58, "HISS": 8.97, "r²SCAN": 6.61}, "level_above_valence_band_eV": {"HSE06": 2.14, "DD-r²SCAN": 3.88, "HISS": 2.88, "r²SCAN": 1.33}, "distance_between_the_minima_u½Å": {"HSE06": 12.52, "DD-r²SCAN": 13.43, "HISS": 13.07, "r²SCAN": 11.77}, "longest_move_of_an_atom_Å": {"HSE06": 0.82, "DD-r²SCAN": 0.87, "HISS": 0.85, "r²SCAN": 0.77}, "part_of_each_relaxation_energy_from_ions_beyond_the_cell_eV": 0.33, "states": [{"charge": 1, "net_spin_μB": 1, "structure_in_HSE06": "One Hf lies between the sites, with 5 O at 1.90 to 2.55 Å and 1 S at 2.74 Å. One S lies 0.46 Å from a 2-fold site of O, with 1 Si at 2.14 Å and 1 Hf at 2.74 Å. A 4-fold site of Si is empty, 1.27 Å from the Hf and 1.49 Å from the S. Those two atoms are 2.74 Å apart.", "relaxation_energy_eV": {"HSE06": 1.47, "DD-r²SCAN": 1.68, "HISS": 1.64, "r²SCAN": 1.32}, "phonon_energy_meV": {"HSE06": 16, "DD-r²SCAN": 17, "HISS": 17, "r²SCAN": 16}, "Huang_Rhys_factor": {"HSE06": 73.0, "DD-r²SCAN": 81.0, "HISS": 79.0, "r²SCAN": 64.0}}, {"charge": 0, "net_spin_μB": 0, "structure_in_HSE06": "One Hf lies 0.41 Å from a 4-fold site of Si, with 3 O at 1.91 Å and 1 S at 2.37 Å. One S lies 0.62 Å from a 2-fold site of O, with 1 Si at 2.05 Å and 1 Hf at 2.37 Å. Those two atoms are 2.37 Å apart.", "relaxation_energy_eV": {"HSE06": 1.6, "DD-r²SCAN": 1.69, "HISS": 1.67, "r²SCAN": 1.52}, "phonon_energy_meV": {"HSE06": 14, "DD-r²SCAN": 14, "HISS": 14, "r²SCAN": 14}, "Huang_Rhys_factor": {"HSE06": 92.0, "DD-r²SCAN": 97.0, "HISS": 95.0, "r²SCAN": 87.0}}], "electron_capture": {"reaction": "Hf_Si–S_O(+1) + e⁻ → Hf_Si–S_O(0)", "centre": "attractive", "energy_released_eV": {"HSE06": 5.68, "DD-r²SCAN": 6.7, "HISS": 6.1, "r²SCAN": 5.28}, "barrier_on_the_curves_eV": {"HSE06": "over 2.5", "DD-r²SCAN": "over 2.5", "HISS": "over 2.5", "r²SCAN": "over 2.5"}, "Marcus's_barrier_eV": {"HSE06": "over 2.5", "DD-r²SCAN": "over 2.5", "HISS": "over 2.5", "r²SCAN": "over 2.5"}, "emitted_light_eV": {"HSE06": 4.08, "DD-r²SCAN": 5.01, "HISS": 4.43, "r²SCAN": 3.77}, "its_width_at_0_K_eV": {"HSE06": 0.51, "DD-r²SCAN": 0.51, "HISS": 0.51, "r²SCAN": 0.51}, "absorbed_light_that_frees_the_carrier_eV": {"HSE06": 7.16, "DD-r²SCAN": 8.38, "HISS": 7.74, "r²SCAN": 6.6}, "doubts_on_the_cross_section": "In HSE06 the capture releases over three times its relaxation energy, where one vibration gives far too little, and other routes usually take over. An attractive centre often captures much faster through its hydrogen-like states.", "direct_multiphonon_cross_section_at_300_K_cm²": {"HSE06": "under 1e-24", "DD-r²SCAN": "under 1e-24", "HISS": "under 1e-24", "r²SCAN": "under 1e-24"}, "in_HSE06": {"coupling_eV_per_u½Å": 0.0038, "coupling_taken_at": "Hf_Si–S_O(0)", "Sommerfeld_factor_at_300_K": 25.0}}, "hole_capture": {"reaction": "Hf_Si–S_O(0) + h⁺ → Hf_Si–S_O(+1)", "centre": "neutral", "energy_released_eV": {"HSE06": 2.14, "DD-r²SCAN": 3.88, "HISS": 2.88, "r²SCAN": 1.33}, "barrier_on_the_curves_eV": {"r²SCAN": 0.0}, "Marcus's_barrier_eV": {"HSE06": 0.06, "DD-r²SCAN": 0.72, "HISS": 0.23, "r²SCAN": 0.0}, "emitted_light_eV": {"HSE06": 0.67, "DD-r²SCAN": 2.21, "HISS": 1.23}, "its_width_at_0_K_eV": {"HSE06": 0.5, "DD-r²SCAN": 0.51, "HISS": 0.51}, "absorbed_light_that_frees_the_carrier_eV": {"HSE06": 3.74, "DD-r²SCAN": 5.57, "HISS": 4.54, "r²SCAN": 2.84}, "doubts_on_the_cross_section": "The coupling along the line is very weak, as it is where symmetry forbids it, so other vibrations, or a band just past the edge, may carry the capture. With the coupling at Hf_Si–S_O(0) instead, HSE06 gives 3.3e-19 cm².", "direct_multiphonon_cross_section_at_300_K_cm²": {"HSE06": 6.4e-17, "DD-r²SCAN": "under 1e-24", "HISS": 2.6e-19, "r²SCAN": 1.6e-15}, "in_HSE06": {"coupling_eV_per_u½Å": 0.0015, "coupling_taken_at": "Hf_Si–S_O(+1)", "Sommerfeld_factor_at_300_K": 1.0, "coefficient_at_300_K_cm³_per_s": 3.6e-10, "cross_section_cm²": {"150 K": 7e-17, "450 K": 6.9e-17}, "its_activation_energy_near_300_K_eV": 0.0}}, "agreement_between_methods": {"the_level_lies": {"in the gap's lower half": "HSE06, DD-r²SCAN, HISS and r²SCAN"}, "the_lower_barrier_on_the_curves_is": {"the hole's": "HSE06, DD-r²SCAN, HISS and r²SCAN"}, "the_electron's_capture_is": {"inverted": "HSE06, DD-r²SCAN, HISS and r²SCAN"}, "the_hole's_capture_is": {"inverted": "HSE06, DD-r²SCAN, HISS and r²SCAN"}, "range_of_λ_among_the_hybrids_as_percent_of_its_mean": 9}, "atoms_in_HSE06": {"orbital_that_takes_the_carrier": "By Löwdin's projections at x = 0.43 and one k-point, which can make like atoms differ, it has 83% on S1 (mostly p), and 0% on the half of the atoms that is furthest from the defect.", "bonds_and_near_distances_that_change_most_Å_from_+1_to_0": ["O5–Hf1 2.551 → 3.701", "O4–Hf1 2.290 → 3.095", "Hf1–S1 2.735 → 2.368", "Si1–S1 2.135 → 2.054", "Si2–O4 1.699 → 1.634", "Si3–O5 1.668 → 1.613"], "columns": "atom | place at x = 0, in Å from the defect's middle | move to x = 1, in Å | moments at x = 0 and 1, in μB | Bader charges likewise", "nearest_atoms": ["Hf1 | -1.01 0.33 -0.80 | 0.62 -0.28 0.46 | 0.01 0.00 | 2.71 2.61", "S1 | 1.03 -0.26 0.92 | 0.27 -0.03 0.36 | 0.81 0.00 | -0.68 -1.28", "O1 | 0.66 0.69 -1.70 | 0.10 -0.04 -0.04 | 0.03 0.00 | -1.48 -1.50", "O2 | -1.37 1.37 0.75 | 0.02 0.06 -0.17 | 0.02 0.00 | -1.49 -1.50", "O3 | -1.38 -1.54 -0.86 | -0.02 0.04 0.00 | 0.00 0.00 | -1.49 -1.50", "Si1 | 1.49 -2.20 1.69 | 0.01 -0.09 0.04 | 0.04 0.00 | 3.24 3.24", "O4 | -1.84 1.78 -2.37 | -0.12 -0.08 -0.07 | 0.00 0.00 | -1.65 -1.68", "O5 | -3.54 0.57 -1.08 | -0.41 0.00 -0.17 | 0.00 0.00 | -1.66 -1.68", "Si2 | -0.96 2.30 -3.73 | -0.11 -0.05 0.03 | 0.00 0.00 | 3.34 3.34", "Si3 | -4.74 -0.07 -0.12 | -0.18 -0.01 -0.03 | 0.00 0.00 | 3.35 3.35"]}, "curves_in_HSE06": {"columns": "x | Q in u½Å | the cell's energy in eV above its own minimum, of Hf_Si–S_O(+1) | of Hf_Si–S_O(0). Brackets mark a point that the curve leaves out, as one charge's electrons are changing their state there or before it, and a dash one that wasn't obtained.", "points": ["-0.53 | -6.63 | 2.652 | 5.319", "-0.42 | -5.23 | 1.444 | 3.817", "-0.30 | -3.73 | 0.632 | 2.689", "-0.20 | -2.53 | 0.259 | 2.065", "0.00 | 0.00 | 0.000 | 1.271", "0.14 | 1.79 | 0.078 | 0.976", "0.29 | 3.58 | 0.247 | 0.777", "0.43 | 5.37 | 0.431 | 0.603", "0.57 | 7.16 | 0.594 | 0.419", "0.71 | 8.94 | 0.737 | 0.227", "0.86 | 10.73 | 0.900 | 0.068", "1.00 | 12.52 | 1.142 | 0.000", "1.21 | 15.21 | 1.793 | 0.211", "1.35 | 16.95 | 2.466 | 0.624", "1.51 | 18.94 | (3.499) | 1.413", "1.68 | 21.01 | (4.799) | 2.604"]}, "host_crystal": {"primitive_cell_Å": ["4.9192 0.0000 0.0000", "-2.4596 4.2602 0.0000", "0.0000 0.0000 5.4160"], "supercell_matrix": [[-2, 1, 0], [-2, -3, 0], [2, 1, 2]], "nearest_image_Å": 13, "means_over_directions_in_r²SCAN": {"optical_permittivity": 2.4, "static_permittivity": 4.5, "mean_longitudinal_optical_phonon_meV": 124}, "masses_of_one_band_and_valley_in_HSE06": {"electron": {"density_of_states": 0.49, "harmonic_mean": 0.49}, "hole": {"density_of_states": 4.2, "harmonic_mean": 3.0}}}, "notes_on_the_results": {"notes_with_values_in_HSE06_unless_they_name_another_method": ["In Hf_Si–S_O(+1), Hf has left its site.", "In HSE06, DD-r²SCAN, HISS and r²SCAN an atom moves by over 0.6 Å, so one straight vibration describes the change only roughly.", "A level that involves a strongly relaxed state can depend on the cell. "]}, "run_times": ["HSE06 relaxation and search for lower electronic states in our DFT code, 3 runs (144 atoms): 20 to 26 s each on one H100.", "HSE06 in our DFT code: both charges' relaxations, the points of both curves, and the searches for lower electronic states (144 atoms): 173 s on one H100.", "HSE06 relaxation of the perfect supercell, and band edges in the primitive cell, in our DFT code (144 atoms): 15 s on one H200.", "HSE06 electron–phonon couplings with the band edges in our DFT code (144 atoms): 111 s on one H100.", "DD-r²SCAN in our DFT code: both charges' relaxations, the points of both curves, and the searches for lower electronic states (144 atoms): 282 s on one H100.", "DD-r²SCAN relaxation of the perfect supercell, and band edges in the primitive cell, in our DFT code (144 atoms): 14 s on one H200.", "HISS in our DFT code: both charges' relaxations, the points of both curves, and the searches for lower electronic states (144 atoms): 262 s on one H100.", "HISS relaxation of the perfect supercell, and band edges in the primitive cell, in our DFT code (144 atoms): 24 s on one H200.", "r²SCAN in our DFT code: both charges' relaxations, the points of both curves, and the searches for lower electronic states (144 atoms): 869 s on 32 vCPUs (Intel Xeon 6975P-C).", "r²SCAN relaxation of the perfect supercell, and band edges in the primitive cell, in our DFT code (144 atoms): 10 s on 32 vCPUs (AMD EPYC)."]}